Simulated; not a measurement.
{"formula": "Rb8O2Cl3", "space_group": "C2/m", "property": "a calculation that gave no result", "of": {"calculation": "the spins' linear response", "settings": {"transition": "Curie", "functional": "r2SCAN"}}, "method": {"name": "the spins' linear response, for the crystal as relaxed in r²SCAN+rVV10", "program": "dft"}, "notes": ["The remaining notes are on the crystal's structure and ground state.", "Without a U, r²SCAN+rVV10 can turn an insulating oxide or halide with moments into a metal."], "caution": "The crystal's structure or ground state is in some doubt; see the notes after the results.", "structure": {"cell": {"a": 15.813, "b": 8.499, "c": 7.92, "beta": 107.16}, "sites": [["Rb", "4i", 0.1354, 0, 0.7212], ["Rb", "4i", 0.3536, 0, 0.3114], ["Rb", "8j", 0.1499, 0.2366, 0.3015], ["O", "4i", 0.2495, 0, 0.5162], ["Cl", "2a", 0, 0, 0], ["Cl", "4h", 0, 0.2554, 0.5]], "relaxed_in": "r²SCAN+rVV10", "starting_structure": "a calculated one from the Alexandria database"}, "ground_state": {"method": "r²SCAN+rVV10", "program": "dft", "energy_above_hull_meV_per_atom": 82, "magnetic_order": "ferromagnetic", "kind_of_order_is_decided_in_this_method": false}, "notes_on_the_results": {"notes": ["The calculation in r²SCAN gave no ordering temperature. The response couldn't be completed, as happens where a moment dies on the finer mesh or the state is unstable, so there are no values.", "The remaining notes are on the crystal's structure and ground state.", "The magnetic order is undecided, since a rougher run with opposed spins, which are slight within the atomic spheres, ended near or below parallel spins and wasn't followed up. DFT often gives a metal weak moments that the real one lacks, so this one's may not be real."]}, "run_times": {"this_calculation": ["r²SCAN single point (13 atoms, 48 k-points, spin-polarised, light settings): 5 s on 16 vCPUs (AMD EPYC).", "r²SCAN single point with exchange couplings, stopped by an error (13 atoms, 196 k-points, spin-polarised): 8.8 min on 16 vCPUs (Intel Xeon).", "Together these used 2.4 vCPU-hours."]}}